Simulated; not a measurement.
{"formula": "MnCrV4O12", "space_group": "P1", "property": "Bader charges", "method": {"name": "r²SCAN+U (U = 1.7 eV on Mn, 1 eV on Cr and 1 eV on V), with Bader's analysis of the density", "program": "our DFT code", "known_error": "In our tests on over 100 crystals, our DFT code's and VASP's mean charges of an element differed by 0.01 e in the median, and by about 0.3 e at most, in perchlorates, where our DFT code's match a calculation with all the electrons."}, "notes": ["Sites are numbered by element in the order of the structure's list, and are given only where an element's atoms differ by 0.05 e or more.", "A Bader charge is not an oxidation state: in a salt it's usually smaller, and in an alloy it also counts how the atoms share the space.", "Our own script averages the atoms' charges, and gives any maximum of the density on a bond between two like atoms of a non-metal or metalloid to those atoms.", "The remaining notes are on the crystal's structure and ground state.", "In our tests on oxides, the gap in r²SCAN with a U missed measured ones by 0.5 eV on average, and was about as often too wide as too narrow.", "r²SCAN+U can choose the wrong magnetic order, or give one to a crystal that really has none.", "With a U, an order of the d orbitals can distort a crystal far more than it really does."], "caution": "The crystal's structure or ground state is in some doubt; see the notes after the results.", "values": {"mean_charges_e": {"Mn": 1.65, "Cr": 1.95, "V": 2.28, "O": -1.06}, "charges_of_unlike_sites_e": {"V1": 2.32, "V2": 2.18, "V3": 2.3, "V4": 2.31, "O1": -1.07, "O2": -1.02, "O3": -1.07, "O4": -1.15, "O5": -0.99, "O6": -1.09, "O7": -1.05, "O8": -1.03, "O9": -1.05, "O10": -1.13, "O11": -0.98, "O12": -1.06}, "mean_basin_volumes_Å3": {"Mn": 9.7, "Cr": 7.8, "V": 7.6, "O": 15.8}}, "structure": {"cell": {"a": 5.746, "b": 6.678, "c": 6.763, "alpha": 83.78, "beta": 75.41, "gamma": 74.63}, "sites": [["Mn", "1a", 0, 0, 0], ["Cr", "1a", 0.496, 0.8293, 0.1708], ["V", "1a", 0.4803, 0.3041, 0.2961], ["V", "1a", 0.4895, 0.7136, 0.6928], ["V", "1a", 0.9824, 0.5261, 0.8861], ["V", "1a", 0.9934, 0.1184, 0.4721], ["O", "1a", 0.1262, 0.9465, 0.2836], ["O", "1a", 0.1848, 0.2931, 0.4412], ["O", "1a", 0.2741, 0.5454, 0.7493], ["O", "1a", 0.3955, 0.8718, 0.9062], ["O", "1a", 0.4633, 0.5416, 0.1888], ["O", "1a", 0.537, 0.823, 0.4516], ["O", "1a", 0.5754, 0.1137, 0.1258], ["O", "1a", 0.6876, 0.2509, 0.4582], ["O", "1a", 0.7888, 0.5445, 0.7243], ["O", "1a", 0.854, 0.7321, 0.05], ["O", "1a", 0.9905, 0.9956, 0.6956], ["O", "1a", 0.9994, 0.3006, 0.0223]], "relaxed_in": "r²SCAN+U (U = 1.7 eV on Mn, 1 eV on Cr and 1 eV on V)", "starting_structure": "a calculated one from the Alexandria database"}, "ground_state": {"method": "r²SCAN+U", "program": "our DFT code", "energy_above_hull_meV_per_atom": 46, "magnetic_order": "antiferromagnetic"}, "notes_on_the_results": {"notes": ["The remaining notes are on the crystal's structure and ground state.", "The crystal's relaxation began in space group C2 with 18 atoms in the primitive cell, and didn't keep that symmetry.", "Against the structure on which the magnetic orders were first compared, the lowest one's relaxation strains the crystal by up to 1.3% and shifts atoms by up to 0.09 Å."]}, "run_times": {"this_property": ["Our DFT code, r²SCAN+U single point with Bader charges (36 atoms, 192 k-points, spin-polarised): 15 min on 16 vCPUs (AMD EPYC)."]}}